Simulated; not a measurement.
{"formula": "Sr2ScNbO6", "space_group": "P2_1/c", "property": "elastic stiffness", "method": {"name": "r²SCAN, from the stresses under strains of about 1% with the atoms relaxed, at 0 K", "program": "dft", "known_error": "In our tests of r²SCAN on semiconductors and insulators without moments, the bulk modulus was typically 6% from the measured one (167 crystals), and the shear modulus 4%, mostly too high (57)."}, "notes": ["The constants are the independent ones, in Voigt's notation, with x along a and y in the plane of a and b.", "The first three moduli are a polycrystal's, as Hill's means of Reuss's and Voigt's bounds, and they give the sound speeds and the Debye temperature. The hydrostatic bulk modulus is a single crystal's, in the limit of zero pressure. The minimum conductivity is Cahill's estimate of what vibrations alone would carry in the same solid fully disordered, at high temperature, and isn't the crystal's.", "An elastically stable crystal can still have unstable vibrations.", "The remaining notes are on the crystal's structure and ground state.", "In a wide-gap oxide of Ti, V, Nb, Ta, Mo or W, the gap in r²SCAN is typically 0 to 15% below the measured edge of absorption, by our tests."], "structure": {"cell": {"a": 5.702, "b": 5.706, "c": 9.861, "beta": 125.27}, "sites": [["Sr", "4e", 0.2541, 0.0212, 0.7499], ["Sc", "2a", 0, 0, 0], ["Nb", "2d", 0.5, 0, 0.5], ["O", "4e", 0.1962, 0.0102, 0.2567], ["O", "4e", 0.2613, 0.7166, 0.0313], ["O", "4e", 0.3163, 0.229, 0.032]], "relaxed_in": "r²SCAN", "starting_structure": "a calculated one from the Materials Project"}, "values": {"bulk_modulus_GPa": 162, "shear_modulus_GPa": 88.9, "young_modulus_GPa": 226, "poisson_ratio": 0.27, "elastically_stable": true, "elastic_constants_GPa": {"C11": 277, "C12": 109, "C13": 112, "C22": 277, "C23": 90.6, "C33": 284, "C44": 95.3, "C55": 92.5, "C66": 82.6, "C15": -1.3, "C25": 1.3, "C35": -1.0, "C46": 0.8}, "density_g_per_cm3": 5.19, "hydrostatic_bulk_modulus_GPa": 162, "bulk_modulus_bounds_GPa": [162, 162], "shear_modulus_bounds_GPa": [88.7, 89.2], "universal_anisotropy_index": 0.03, "bulk_over_shear_modulus": 1.82, "young_moduli_along_x_y_z_GPa": [211, 225, 229], "linear_compressibilities_along_x_y_z_per_TPa": [1.92, 2.18, 2.07], "longitudinal_sound_speed_km_per_s": 7.36, "transverse_sound_speed_km_per_s": 4.14, "mean_sound_speed_km_per_s": 4.61, "debye_temperature_K": 582, "minimum_lattice_thermal_conductivity_W_per_m_K": 1.6}, "ground_state": {"method": "r²SCAN", "program": "dft", "energy_above_hull_meV_per_atom": 0, "magnetic_order": "none"}, "run_times": {"this_property": ["r²SCAN relaxation in a fixed cell for the elastic constants, 9 runs (20 atoms, 72 k-points): from 11 s (1 step) to 22 s (5 steps) on 16 vCPUs (AMD EPYC), summing to 2.5 min."]}}